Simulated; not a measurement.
{"material": "amorphous SiO₂/largely crystalline HfO₂ with an oxide layer of 75% Pb and 25% Ta", "family": "dipole layers between amorphous silica and largely crystalline hafnia", "design": {"dopant": "Pb", "codopant": "Ta", "share": 25}, "added_cations_1e14_per_cm2": {"Pb": 5.44, "Ta": 1.81}, "method": "Learned potentials made this structure. NEP89 quenched the two films, and PET-MAD relaxed them, and then, with every mass set to 25 u, melted the middle of the stack at 5000 K, held it at 3200 K for 4.5 ps, cooled it to 1400 K in 9 ps and then to 100 K, and relaxed it. r²SCAN at 500 eV (PAW, Γ point, dipole correction) then relaxed it for up to 12 steps, towards 0.12 eV/Å. Atoms tagged 0 stayed where the potentials put them, and those tagged 2 moved as one body. The undoped stacks' and crystalline oxides' values were calculated beforehand in the DFT code, with the same PAW files. A threshold shift is the vacuum step of a blank, which is the same stack with a layer of HfO₂, less this stack's.", "check_against_measurements": "This method missed its check: for six elements, differences between mean shifts were 0.32 V off, where 0.25 was allowed and predicting no change gives 0.44. That supports a large change's direction, and not its size. The other quantities are unchecked. No measured shift was compared for Pb.", "limits": "There is no silicon channel, gate metal or fixed charge, and the layer was put at the interface by hand. The potentials have no explicit long-range electrostatics. PET-MAD's energies favour large dipoles more than r²SCAN's do, so it probably exaggerates differences between layers. The slab's free faces can set its gap. The melt's height is fixed by an assumed volume for each oxide, which the added thickness mostly repeats.", "note": "This is one small glass. Its step scatters from glass to glass by 0.6 to 1.2 V, depending on the layer, so only the mean of many is a prediction. A state's shares are as the DFT code divides it among the atoms, and another division would give other shares.", "zero_of_the_shifts": "The blank only adds HfO₂ to HfO₂, which should shift nothing, yet its vacuum step lies 0.26 ± 0.05 V from that of the stack with no layer, for an unknown cause. So the zero of these shifts is unsure by about that much, and those from the blank were mostly more negative than the measured ones.", "threshold_shift_of_all_cells_V": {"mean": -0.718, "standard_error": 0.073, "cells": 128, "mean_from_the_stack_with_no_layer": -0.453}, "r2SCAN": {"vacuum_step_hafnia_less_silica_eV": -1.385, "slab_gap_eV": 3.644, "highest_filled_state_shares": {"O": 0.76, "Si": 0.01, "Hf": 0.02, "Pb": 0.2, "Ta": 0.0}, "lowest_empty_state_shares": {"O": 0.39, "Si": 0.02, "Hf": 0.02, "Pb": 0.53, "Ta": 0.03}, "threshold_shift_V": -0.241, "largest_force_left_eV_per_angstrom": 0.102, "dopants": {"Pb": {"effective_coordination_number": 3.93, "oxygen_bond_angstrom": 2.353, "share_of_its_oxygens_on_Si": 0.55, "share_of_its_oxygens_on_Hf": 0.45}, "Ta": {"effective_coordination_number": 5.0, "oxygen_bond_angstrom": 1.935, "share_of_its_oxygens_on_Si": 0.09, "share_of_its_oxygens_on_Hf": 0.82}}, "Si_O_Si_bridges": 44, "oxygens_on_one_Si": 8, "O_O_bonds": 0}, "structure_from_the_learned_potentials": {"cell_angstrom": [10.5, 10.5, 30.0], "elements": "O Si O O O O O O O O O O O Si Si Si O O Si Si O O O O Si Si O Si Si O Si O Si O O O O Si O Si Si O O O Si O O O O O Si O O O O O O O Si O Si O Si O O Si Si Si Si O O O O Hf O O O Hf O O O Hf O O Hf O O Hf Hf O O Hf O O O O Hf O O O O Hf Hf O Hf O Hf Hf O Hf O O O Hf O O Hf O O Hf O O O Hf Hf O Hf O O O O Hf Hf O O Hf O O O O O Hf O O O O O O O Pb O O Pb Pb O Pb Pb O O Ta Ta Pb O", "tags": "1001100011101111001100100000111001101100011111010110100111100001110011001211212221112211222111111221212222212112122211212211211122122112211122211111111111111111111", "positions_angstrom": [[9.566, 9.91, 12.398], [8.002, 7.991, 6.291], [7.133, 3.147, 7.662], [7.924, 6.542, 9.641], [1.372, 5.338, 10.618], [8.863, 3.274, 5.754], [6.727, 7.056, 5.904], [1.797, 2.548, 8.741], [9.271, 7.361, 12.862], [5.044, 4.981, 13.222], [3.358, 6.648, 11.22], [3.029, 1.208, 6.827], [0.981, 8.084, 11.732], [5.19, 0.052, 12.388], [0.695, 4.24, 11.578], [2.591, 7.985, 11.694], [7.755, 9.486, 5.629], [6.931, 1.698, 5.405], [5.287, 4.529, 11.664], [4.089, 8.663, 14.428], [6.109, 5.636, 8.037], [7.339, 0.576, 7.765], [10.293, 3.474, 10.461], [2.779, 5.827, 8.642], [5.842, 5.8, 6.45], [6.678, 1.872, 8.532], [9.803, 2.257, 8.21], [6.895, 0.259, 6.207], [4.539, 9.091, 9.807], [8.954, 5.49, 14.813], [10.023, 6.164, 13.768], [10.271, 7.116, 8.422], [10.006, 3.238, 6.891], [0.631, 1.071, 13.296], [6.39, 3.346, 11.881], [5.298, 10.439, 6.209], [6.037, 5.704, 10.866], [7.275, 2.006, 11.641], [10.113, 4.796, 7.337], [2.876, 5.554, 7.043], [8.895, 7.682, 9.08], [7.201, 1.825, 10.038], [8.813, 1.948, 12.157], [5.42, 9.924, 10.883], [9.908, 8.454, 11.813], [1.83, 3.332, 12.193], [8.03, 8.326, 7.876], [3.989, 4.271, 10.674], [1.516, 6.285, 6.458], [5.306, 9.368, 13.556], [10.104, 0.928, 12.065], [4.183, 9.732, 8.374], [6.568, 0.894, 12.57], [0.881, 2.665, 6.242], [4.234, 6.1, 6.319], [9.28, 8.573, 10.339], [3.04, 8.208, 13.232], [3.1, 9.01, 10.563], [2.912, 5.445, 10.224], [3.01, 3.944, 6.849], [10.464, 6.344, 6.998], [6.355, 4.455, 5.635], [4.367, 0.51, 7.412], [10.323, 4.984, 12.714], [0.227, 1.0, 10.522], [6.326, 6.423, 9.451], [2.219, 2.569, 7.161], [7.271, 3.165, 6.049], [0.318, 2.285, 9.496], [5.397, 7.752, 9.45], [9.401, 7.14, 5.992], [5.075, 1.674, 8.315], [0.08, 9.089, 17.199], [9.052, 10.186, 24.167], [0.139, 10.034, 20.342], [8.534, 10.345, 18.702], [5.551, 8.722, 22.774], [9.013, 6.074, 20.433], [2.052, 0.945, 22.587], [2.052, 3.47, 22.775], [7.302, 0.979, 24.543], [7.325, 8.809, 19.418], [2.173, 4.479, 18.747], [0.718, 6.822, 14.615], [7.301, 7.604, 23.064], [3.8, 6.23, 24.535], [4.852, 7.418, 15.179], [0.494, 3.091, 18.763], [2.052, 10.187, 24.168], [3.803, 9.038, 24.595], [9.05, 0.94, 22.584], [5.553, 0.78, 20.481], [5.849, 7.337, 18.889], [10.332, 4.488, 17.175], [5.609, 9.866, 18.898], [7.28, 7.366, 20.957], [3.98, 8.653, 19.178], [3.802, 0.98, 24.538], [2.052, 8.72, 22.776], [2.144, 9.509, 19.021], [5.552, 6.196, 22.582], [1.833, 5.853, 20.402], [3.802, 2.355, 23.068], [9.052, 3.465, 22.779], [5.552, 4.939, 24.164], [7.299, 3.79, 24.594], [3.8, 7.606, 23.065], [7.186, 3.479, 19.187], [7.301, 9.038, 24.59], [3.823, 3.371, 19.37], [3.75, 4.864, 20.729], [0.303, 3.787, 24.594], [7.244, 2.134, 20.892], [5.553, 10.188, 24.167], [9.053, 8.717, 22.776], [0.299, 6.228, 24.544], [9.012, 0.935, 20.427], [3.896, 2.156, 20.988], [9.055, 6.189, 22.583], [2.023, 0.592, 20.456], [2.046, 6.194, 22.585], [3.802, 3.789, 24.593], [0.294, 1.723, 17.391], [5.163, 6.266, 17.081], [0.301, 7.6, 23.069], [7.226, 4.809, 20.733], [5.541, 6.003, 20.483], [1.328, 6.976, 18.739], [0.302, 9.036, 24.595], [7.301, 6.231, 24.535], [5.531, 2.226, 18.96], [2.051, 4.938, 24.167], [7.3, 2.352, 23.069], [0.31, 7.294, 20.959], [3.813, 7.386, 20.754], [0.302, 2.352, 23.068], [5.552, 3.472, 22.773], [0.105, 4.779, 20.288], [3.848, 10.15, 20.714], [0.362, 2.016, 20.817], [5.554, 0.946, 22.586], [9.052, 4.937, 24.167], [0.3, 0.977, 24.539], [8.277, 5.285, 18.577], [3.623, 7.379, 17.635], [7.536, 3.432, 16.851], [5.402, 4.795, 18.738], [9.067, 7.704, 19.107], [3.178, 9.514, 15.422], [6.621, 6.776, 13.885], [4.255, 4.706, 16.257], [3.877, 0.912, 12.591], [1.025, 9.186, 14.904], [9.2, 0.576, 16.667], [7.301, 10.111, 20.895], [2.441, 2.101, 13.787], [1.857, 5.799, 16.66], [2.312, 1.975, 19.027], [7.034, 6.244, 16.286], [0.348, 8.6, 18.961], [8.537, 4.956, 16.694], [5.274, 3.381, 14.878], [8.981, 2.571, 19.134]]}, "structure_after_r2SCAN": {"cell_angstrom": [10.5, 10.5, 30.0], "elements": "O Si O O O O O O O O O O O Si Si Si O O Si Si O O O O Si Si O Si Si O Si O Si O O O O Si O Si Si O O O Si O O O O O Si O O O O O O O Si O Si O Si O O Si Si Si Si O O O O Hf O O O Hf O O O Hf O O Hf O O Hf Hf O O Hf O O O O Hf O O O O Hf Hf O Hf O Hf Hf O Hf O O O Hf O O Hf O O Hf O O O Hf Hf O Hf O O O O Hf Hf O O Hf O O O O O Hf O O O O O O O Pb O O Pb Pb O Pb Pb O O Ta Ta Pb O", "tags": "1001100011101111001100100000111001101100011111010110100111100001110011001211212221112211222111111221212222212112122211212211211122122112211122211111111111111111111", "positions_angstrom": [[9.497, 9.994, 12.341], [8.002, 7.991, 6.291], [7.133, 3.147, 7.662], [7.914, 6.573, 9.686], [1.273, 5.384, 10.556], [8.863, 3.274, 5.754], [6.727, 7.056, 5.904], [1.797, 2.548, 8.741], [8.922, 7.47, 12.524], [4.964, 5.051, 13.182], [3.214, 6.698, 11.268], [3.029, 1.208, 6.827], [0.778, 8.081, 11.535], [5.06, 0.26, 12.295], [0.535, 4.341, 11.531], [2.388, 8.056, 11.584], [7.755, 9.486, 5.629], [6.931, 1.698, 5.405], [5.214, 4.55, 11.647], [3.731, 8.988, 14.28], [6.109, 5.636, 8.037], [7.339, 0.576, 7.765], [10.229, 3.508, 10.394], [2.779, 5.827, 8.642], [5.842, 5.8, 6.45], [6.678, 1.872, 8.532], [9.803, 2.257, 8.21], [6.895, 0.259, 6.207], [4.485, 9.099, 9.803], [8.398, 5.701, 14.43], [9.598, 6.314, 13.5], [10.271, 7.116, 8.422], [10.006, 3.238, 6.891], [0.544, 1.117, 13.304], [6.337, 3.395, 11.854], [5.298, 10.439, 6.209], [5.96, 5.712, 10.829], [7.234, 2.073, 11.627], [10.113, 4.796, 7.337], [2.876, 5.554, 7.043], [8.895, 7.682, 9.08], [7.195, 1.851, 10.034], [8.774, 2.034, 12.142], [5.297, 10.009, 10.857], [9.743, 8.568, 11.651], [1.615, 3.491, 12.299], [8.03, 8.326, 7.876], [3.884, 4.304, 10.706], [1.516, 6.285, 6.458], [5.017, 9.619, 13.484], [10.052, 1.011, 12.041], [4.183, 9.732, 8.374], [6.516, 0.947, 12.527], [0.881, 2.665, 6.242], [4.234, 6.1, 6.319], [9.179, 8.794, 10.173], [2.695, 8.5, 13.103], [2.992, 9.012, 10.448], [2.832, 5.483, 10.239], [3.01, 3.944, 6.849], [10.464, 6.344, 6.998], [6.355, 4.455, 5.635], [4.367, 0.51, 7.412], [10.035, 5.109, 12.534], [0.232, 1.057, 10.538], [6.314, 6.445, 9.444], [2.219, 2.569, 7.161], [7.271, 3.165, 6.049], [0.317, 2.314, 9.481], [5.388, 7.78, 9.487], [9.401, 7.14, 5.992], [5.075, 1.674, 8.315], [-0.639, 9.486, 16.806], [8.387, 10.592, 23.725], [-0.522, 10.414, 19.889], [7.826, 10.762, 18.269], [4.886, 9.128, 22.332], [8.365, 6.465, 20.01], [1.387, 1.351, 22.145], [1.388, 3.876, 22.333], [6.637, 1.385, 24.101], [6.662, 9.203, 18.986], [1.518, 4.824, 18.381], [0.199, 7.035, 14.406], [6.636, 8.01, 22.621], [3.135, 6.636, 24.093], [4.386, 7.662, 14.949], [-0.135, 3.427, 18.368], [1.387, 10.593, 23.726], [3.138, 9.444, 24.153], [8.385, 1.346, 22.142], [4.883, 1.151, 20.038], [5.224, 7.708, 18.456], [9.765, 4.789, 16.775], [4.937, 10.234, 18.46], [6.619, 7.773, 20.526], [3.314, 9.017, 18.714], [3.137, 1.386, 24.096], [1.387, 9.126, 22.334], [1.49, 9.878, 18.562], [4.888, 6.602, 22.14], [1.186, 6.233, 19.964], [3.137, 2.761, 22.626], [8.387, 3.871, 22.337], [4.887, 5.345, 23.722], [6.634, 4.196, 24.152], [3.135, 8.012, 22.623], [6.55, 3.851, 18.835], [6.636, 9.444, 24.148], [3.195, 3.757, 18.942], [3.112, 5.257, 20.3], [-0.362, 4.193, 24.152], [6.577, 2.521, 20.468], [4.888, 10.594, 23.725], [8.388, 9.123, 22.334], [-0.366, 6.634, 24.102], [8.354, 1.306, 19.992], [3.248, 2.541, 20.547], [8.39, 6.595, 22.141], [1.37, 0.961, 20.009], [1.381, 6.6, 22.143], [3.137, 4.195, 24.151], [-0.362, 2.023, 17.039], [4.617, 6.576, 16.725], [-0.364, 8.006, 22.627], [6.607, 5.214, 20.352], [4.901, 6.399, 20.077], [0.666, 7.331, 18.277], [-0.363, 9.442, 24.153], [6.636, 6.637, 24.093], [4.899, 2.588, 18.52], [1.386, 5.344, 23.725], [6.636, 2.758, 22.627], [-0.335, 7.703, 20.507], [3.162, 7.783, 20.309], [-0.363, 2.758, 22.626], [4.887, 3.878, 22.331], [-0.545, 5.174, 19.885], [3.185, 10.52, 20.262], [-0.278, 2.386, 20.375], [4.889, 1.352, 22.144], [8.387, 5.343, 23.725], [-0.365, 1.383, 24.097], [7.696, 5.625, 18.19], [2.997, 7.615, 17.246], [6.942, 3.74, 16.472], [4.83, 5.15, 18.406], [8.396, 8.099, 18.68], [2.875, 9.94, 15.224], [6.231, 7.024, 13.601], [3.811, 4.894, 16.026], [3.822, 1.242, 12.396], [0.656, 9.484, 14.736], [8.534, 0.929, 16.247], [6.635, 10.501, 20.468], [2.358, 2.182, 13.788], [1.367, 6.003, 16.232], [1.697, 2.328, 18.586], [6.53, 6.563, 15.948], [-0.304, 8.948, 18.543], [7.983, 5.259, 16.332], [5.039, 3.474, 14.916], [8.343, 2.952, 18.745]]}, "run_times": ["melt and quench of 2 cells with the learned potential PET-MAD, 64 runs (163 atoms): 2,686 to 6,185 s each on 4 vCPUs (AMD EPYC).", "r²SCAN relaxation, 128 runs (163 atoms): 104 to 767 s each on 16 vCPUs (AMD EPYC, Intel Xeon).", "HSE06 single point, 4 runs (163 atoms): 394 to 766 s each on 16 vCPUs (AMD EPYC, Intel Xeon)."]}